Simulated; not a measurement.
{"formula": "V2Fe3Rh3", "space_group": "Pmmm", "property": "plasma frequency and Fermi velocity", "method": {"name": "r²SCAN", "program": "The DFT code and BoltzTraP2 26.3.1", "known_error": "In our tests on 28 metals, its plasma frequencies missed the measured ones by 13% in the median and were mostly too high, most of all in the magnets Fe and FeSn, at 1.7 and 2.6 times the measured."}, "notes": ["BoltzTraP2 interpolated the bands from 847 irreducible k-points. The sums over the Fermi surface are at 300 K, without spin–orbit coupling. The plasma frequency is Drude's, unscreened. All electrons are taken to have one mean free path λ, which isn't calculated. Correlations that make electrons heavier are left out.", "These are the figures of the magnetic order that is given, and can change much with that order.", "The remaining notes are on the crystal's structure and ground state.", "r²SCAN puts the magnetic metals Cr, Fe and Co too low in energy beside many of their compounds, so one that has been made can seem unstable, most of all where that element is among its competing phases.", "r²SCAN can give a metal moments that are too large, or that the real one lacks, and can choose the wrong order."], "structure": {"cell": {"a": 3.616, "b": 3.785, "c": 7.654}, "sites": [["V", "2q", 0, 0, 0.2517], ["Fe", "1b", 0.5, 0, 0], ["Fe", "1e", 0, 0.5, 0], ["Fe", "1g", 0, 0.5, 0.5], ["Rh", "1d", 0.5, 0, 0.5], ["Rh", "2t", 0.5, 0.5, 0.2436]], "relaxed_in": "r²SCAN", "starting_structure": "a calculated one from the Alexandria database"}, "values": {"plasma_frequency_eV": 4.08, "rms_fermi_velocity_1e5_m_per_s": 3.34, "resistivity_times_mean_free_path_1e-16_ohm_m2": 11.1, "lowest_plasma_frequency_eV": 3.65, "highest_plasma_frequency_eV": 4.61, "resistivity_times_mean_free_path_along_best_axis_1e-16_ohm_m2": 8.74, "resistivity_times_mean_free_path_along_worst_axis_1e-16_ohm_m2": 13.5, "spin_polarisation_of_current_percent": -31}, "ground_state": {"method": "r²SCAN", "program": "dft", "energy_above_hull_meV_per_atom": 42, "magnetic_order": "ferrimagnetic"}, "notes_on_the_results": {"notes": ["The plasma frequency is 4.61 eV along b, 3.90 along a and 3.65 along c, with a root mean square of 4.08.", "The resistivity times λ is 8.74 × 10⁻¹⁶ Ω m² along b, 12.3 along a and 13.5 along c, with a harmonic mean of 11.1.", "The mean plasma frequency is 2.40 eV for the majority spin and 3.29 eV for the minority spin, which add in squares. In these sums the two spins have 0.10 and 0.64 states per eV and atom, with root-mean-square velocities of 5.30 and 2.91 × 10⁵ m/s. With one relaxation time, the current's spin polarisation is 31%, in favour of the minority spin."]}, "run_times": {"this_property": ["r²SCAN single point with band energies, 6 runs (8 atoms, 880 k-points, spin-polarised): from 17 s (bands at 424 k-points) to 68 s (bands at 423 k-points) on 16 vCPUs, summing to 2.9 min.", "BoltzTraP2, band interpolation and Boltzmann transport, 3 runs (8 atoms, 16 bands): from 7 s (132 irreducible k-points) to 11 s (847 irreducible k-points) on 4 vCPUs (AMD EPYC), summing to 26 s.", "Together these used 48 vCPU-minutes."]}}